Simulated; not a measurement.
{"formula": "NaHAt", "space_group": "P-1", "property": "spin–orbit splittings at the band edges", "method": {"name": "r²SCAN with spin–orbit coupling", "program": "dft", "known_error": "In our tests on 11 semiconductors with no atom heavier than tellurium, r²SCAN's split-off energies were typically 5% under the measured ones (in Carrier and Wei, arXiv:cond-mat/0403409), while its gaps are usually too narrow, and its spin splittings have had only one test against measurement (Sakano et al., arXiv:1205.3005)."}, "notes": ["The bands, and so the gap, were made self-consistent with spin–orbit coupling, with no atom moved.", "The crystal has an inversion, which with time reversal keeps every level twofold, so no band's spins are split.", "The remaining notes are on the crystal's structure and ground state.", "Nearly all the compounds of At from which the hull is built are copies of like elements' compounds, so a missing competing phase is likelier than usual.", "Spin–orbit coupling, left out unless a result names it, is strong in At. In our r²SCAN tests it raised four astatides' formation energies by 0.2 eV per At atom, lowered KAtF₄'s by as much, and narrowed the astatides' gaps by up to 0.9 eV.", "The gap in r²SCAN+rVV10 is typically 20 to 30% too narrow, by our tests.", "With spin–orbit coupling a gap in r²SCAN+rVV10 is usually too narrow, so it needn't be nearer the real one than the gap without."], "caution": "Some of these results are doubtful; see the notes after them.", "values": {"r²SCAN_gap_without_the_coupling_eV": 3.88, "r²SCAN_gap_with_the_coupling_eV": 3.14, "valence_top_at": "Γ", "conduction_bottom_at": "Γ", "valence_spin_splitting_meV": 0, "valence_spin_splitting_coefficient_α_eV_Å": 0, "conduction_spin_splitting_meV": 0, "conduction_spin_splitting_coefficient_α_eV_Å": 0}, "structure": {"cell": {"a": 5.326, "b": 5.673, "c": 6.608, "alpha": 88.06, "beta": 89.66, "gamma": 62.95}, "sites": [["Na", "2i", 0.1585, 0.1902, 0.245], ["H", "2i", 0.4768, 0.5574, 0.0339], ["At", "2i", 0.1661, 0.172, 0.744]], "relaxed_in": "r²SCAN+rVV10", "starting_structure": "a guess, made by putting other elements into another crystal's structure, with its cell estimated from like compounds, by learned potentials and a fit to DFT's volumes"}, "ground_state": {"method": "r²SCAN+rVV10", "program": "dft", "energy_above_hull_meV_per_atom": 52, "magnetic_order": "none"}, "notes_on_the_results": {"notes": ["Without the coupling, the valence edge at Γ has three levels within 496 meV. With it, the second pair of levels there lies 348 meV lower than the first, and the third 994 meV lower. The closest fit to one threefold level has a split-off energy of 745 meV. That doesn't count as a value, since levels so far apart may be unrelated, and fit by chance.", "Without the coupling, the conduction edge isn't a threefold level that lies clear of the other bands, so it gets no split-off energy."]}, "run_times": {"this_property": ["r²SCAN single point, 2 runs (6 atoms): 9 s (60 k-points) and 28 s (252 k-points) on 4 vCPUs (Intel Xeon).", "r²SCAN single point with band energies (6 atoms, 60 k-points, bands at 202 k-points): 8 s on 16 vCPUs (Intel Xeon).", "r²SCAN single point with band energies (6 atoms, 60 k-points, bands at 7 k-points): 9 s on 4 vCPUs (Intel Xeon).", "r²SCAN+SOC single point with band energies (6 atoms, 60 k-points, with a search for the band edges over many further k-points): 1.7 min on 16 vCPUs (Intel Xeon).", "Together these used 32 vCPU-minutes."]}}